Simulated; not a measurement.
{"formula": "C15H11ClN2O3", "space_group": "P-1", "property": "effective masses", "method": {"name": "r²SCAN+rVV10 without spin–orbit coupling or phonons, as the bare bands' conductivity masses, averaged over each edge's carriers at 300 K", "program": "The DFT code and BoltzTraP2 26.3.1"}, "notes": ["A carrier's mass is the harmonic mean over directions.", "The distance to the next band is the least at one k-point, among the states within 0.1 eV of the edge.", "A density-of-states mass gives the effective density of states at 300 K, and can lie under the conductivity mass where a band isn't parabolic.", "Values are capped at 50 mₑ. A heavier mass is only rough, and the interpolation's noise can make it far too light.", "Coordinates of k are in the reciprocal axes of the conventional cell.", "The remaining notes are on the crystal's structure and ground state.", "In a crystal of molecules, the gap in r²SCAN+rVV10 was typically 35 to 45% narrower than by G₀W₀ in our tests."], "values": {"electron_mass_mₑ": 8.5, "electron_masses_by_direction_mₑ": {"at 9° from the normal to the bc plane": 4.1, "at 7° from [01−1]": 12, "at 7° from [011]": 39}, "electron_density_of_states_mass_mₑ": 7.6, "effective_density_of_conduction_states_at_300_K_per_cm3": 5.2e+20, "conduction_bottom_at": "zone-boundary point k = (0.5, 0, −0.5)", "distance_to_the_next_conduction_band_eV": 0.0, "hole_mass_mₑ": "over 50", "hole_masses_by_direction_mₑ": {"at 13° from [110]": 46, "at 20° from a": "over 50", "at 8° from the normal to the ab plane": "over 50"}, "hole_density_of_states_mass_mₑ": 16, "effective_density_of_valence_states_at_300_K_per_cm3": 1.6e+21, "valence_top_at": "zone-boundary point k = (0.5, 0, 0)", "distance_to_the_next_valence_band_eV": 0.11}, "structure": {"cell": {"a": 6.479, "b": 9.936, "c": 11.227, "alpha": 108.34, "beta": 100.65, "gamma": 93.14}, "sites": [["C", "2i", -0.0062, 0.0251, 0.2565], ["C", "2i", 0.0375, 0.1049, 0.1805], ["C", "2i", 0.0556, 0.692, 0.3017], ["C", "2i", 0.0798, 0.8499, 0.3705], ["C", "2i", 0.1221, 0.3747, 0.8089], ["C", "2i", 0.1365, 0.9376, 0.2912], ["C", "2i", 0.196, 0.6267, 0.3595], ["C", "2i", 0.2283, 0.0973, 0.1411], ["C", "2i", 0.2401, 0.4771, 0.3311], ["C", "2i", 0.2635, 0.5802, 0.986], ["C", "2i", 0.2836, 0.7026, 0.5948], ["C", "2i", 0.3273, 0.9308, 0.25], ["C", "2i", 0.3209, 0.741, 0.4822], ["C", "2i", 0.3747, 1.0113, 0.1753], ["C", "2i", 0.4497, 0.2549, 0.5147], ["H", "2i", 0.0747, 0.8277, 0.847], ["H", "2i", 0.0628, 0.1178, 0.595], ["H", "2i", 0.1533, 0.9693, 0.7103], ["H", "2i", 0.1289, 0.4071, 0.2472], ["H", "2i", 0.2101, 0.6818, 0.032], ["H", "2i", 0.2305, 0.4413, 0.4127], ["H", "2i", 0.3012, 0.5228, 0.0538], ["H", "2i", 0.4003, 0.5966, 0.9468], ["H", "2i", 0.4005, 0.4677, 0.3138], ["H", "2i", 0.4409, 0.8626, 0.2754], ["H", "2i", 0.5213, 1.0057, 0.1418], ["O", "2i", 0.0884, 0.5017, 0.8834], ["O", "2i", 0.2503, 0.8721, 0.4823], ["O", "2i", 0.2817, 0.3187, 0.8268], ["N", "2i", 0.2545, 0.6639, 0.6776], ["N", "2i", 0.2734, 0.2605, 0.5175], ["Cl", "2i", 0.284, 0.1959, 0.0454]], "relaxed_in": "r²SCAN+rVV10", "starting_structure": "a measured one from the Crystallography Open Database"}, "ground_state": {"method": "r²SCAN+rVV10", "program": "dft", "energy_above_hull_meV_per_atom": 369, "magnetic_order": "none"}, "notes_on_the_results": {"notes": ["The valence band comes within 0.02 eV of its top at the zone-boundary point k = (0.5, 0, −0.5) too.", "Holes, whose edge lies at the zone-boundary point k = (0.5, 0, 0): 46.1 mₑ at 13° from [110], 71 at 20° from a and 130 at 8° from the normal to the ab plane, with a harmonic mean of 69. Their band comes within 0.02 eV of that edge at the zone-boundary point k = (0.5, 0, −0.5), where the gap counts as direct. Their density-of-states mass, with all bands and valleys, is 16.1 mₑ. At the edge's own wavevector, the next band lies 0.16 eV lower. Among the states within 0.1 eV of the edge, that vertical distance falls to about 0.11 eV.", "The remaining notes are on the crystal's structure and ground state.", "Its volume ends 6% smaller than in the measured structure from which it began. The calculation leaves out thermal and zero-point expansion."], "on_the_method": {"known_error": "We have no test on crystals of molecules or on bands as narrow as its electrons' and holes', whose masses depend strongly on the functional, and whose real carriers often hop as small polarons."}}, "run_times": {"this_property": ["r²SCAN+rVV10 single point with band energies, 6 runs (64 atoms, 16 k-points): from 12 s (bands at 2 k-points) to 77 s (bands at 320 k-points) on 16 vCPUs, summing to 4.3 min.", "BoltzTraP2, band interpolation and Boltzmann transport (64 atoms, 6 bands, 376 irreducible k-points): 5 s on 4 vCPUs (AMD EPYC).", "Together these used 69 vCPU-minutes."]}}